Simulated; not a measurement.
{"formula": "V12GaGe3", "space_group": "Pmmm", "property": "Bader charges", "method": {"name": "r²SCAN, with Bader's analysis of the density", "program": "our DFT code", "known_error": "In our tests on over 100 crystals, our DFT code's and VASP's mean charges of an element differed by 0.01 e in the median, and by about 0.3 e at most, in perchlorates, where our DFT code's match a calculation with all the electrons."}, "notes": ["Sites are numbered by element in the order of the structure's list, and are given only where an element's atoms differ by 0.05 e or more.", "A Bader charge is not an oxidation state: in a salt it's usually smaller, and in an alloy it also counts how the atoms share the space.", "Our own script averages the atoms' charges, and gives any maximum of the density on a bond between two like atoms of a non-metal or metalloid to those atoms.", "Electrons between the atoms, as in an electride, count as an atom's unless the density has a maximum there."], "caution": "The crystal's structure or ground state is in some doubt; see the notes after the results.", "structure": {"cell": {"a": 4.739, "b": 4.742, "c": 9.483}, "sites": [["V", "2i", 0.2489, 0, 0], ["V", "2j", 0.2498, 0, 0.5], ["V", "2r", 0, 0.5, 0.1247], ["V", "2r", 0, 0.5, 0.3738], ["V", "4v", 0.5, 0.2496, 0.2512], ["Ga", "1f", 0.5, 0.5, 0], ["Ge", "1h", 0.5, 0.5, 0.5], ["Ge", "2q", 0, 0, 0.2504]], "relaxed_in": "r²SCAN", "starting_structure": "a calculated one from the Alexandria database"}, "values": {"mean_charges_e": {"V": 0.45, "Ga": -1.17, "Ge": -1.41}, "charges_of_unlike_sites_e": {"V1": 0.42, "V2": 0.47, "V3": 0.43, "V4": 0.46, "V5": 0.45}, "mean_basin_volumes_Å3": {"V": 11.8, "Ga": 16.9, "Ge": 18.2}}, "ground_state": {"method": "r²SCAN", "program": "our DFT code", "energy_above_hull_meV_per_atom": 14, "magnetic_order": "ferromagnetic"}, "notes_on_the_results": {"notes": ["The remaining notes are on the crystal's structure and ground state.", "DFT often gives a metal weak moments that the real one lacks, so this one's may not be real."]}, "run_times": {"this_property": ["Our DFT code, r²SCAN single point with Bader charges (16 atoms, 448 k-points, spin-polarised): 64 s on 16 vCPUs (AMD EPYC)."]}}